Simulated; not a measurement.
{"formula": "Ca2AgZnF8", "space_group": "P-1", "property": "band gap and magnetic moments under pressure", "method": {"name": "r²SCAN, from cells of slightly less and more volume with the shape and atoms relaxed, at 0 K", "program": "dft", "known_error": "In our tests of r²SCAN on nine mostly stiff crystals without moments, the gap's dE/d ln V was on average 1.0 eV from the measured one and its dE/dP 7 meV per GPa, though a soft crystal's error per GPa can be many times that, and those tests say nothing of a magnet's slopes."}, "notes": ["The remaining notes are on the crystal's structure and ground state.", "r²SCAN can choose the wrong magnetic order, or give one to a crystal that really has none."], "caution": "Some of these results are doubtful; see the notes after them.", "structure": {"cell": {"a": 3.898, "b": 5.313, "c": 7.666, "alpha": 83.89, "beta": 89.34, "gamma": 83.41}, "sites": [["Ag", "1a", 0, 0, 0], ["Ca", "2i", 0.4995, 0.497, 0.2573], ["Zn", "1b", 0, 0, 0.5], ["F", "2i", 0.0469, 0.2468, 0.2914], ["F", "2i", 0.0508, 0.2421, 0.764], ["F", "2i", 0.4315, 0.7643, 0.4766], ["F", "2i", 0.4462, 0.7456, 0.9798]], "relaxed_in": "r²SCAN", "starting_structure": "a calculated one from the Alexandria database"}, "values": {"gap_slope_with_pressure_meV_per_GPa": 4.2, "gap_slope_with_log_volume_eV": -0.28, "least_direct_gap_slope_with_log_volume_eV": 2.45, "log_moment_slope_with_log_volume": 0.09, "hydrostatic_bulk_modulus_GPa": 66.1}, "ground_state": {"method": "r²SCAN", "program": "dft", "energy_above_hull_meV_per_atom": 54, "band_gap_eV": 1.3, "magnetic_order": "ferromagnetic", "kind_of_order_is_decided_in_this_method": false}, "notes_on_the_results": {"notes": ["With 2% less and more volume (steps of 0.02 in ln V), and the shape and atoms relaxed, in the same magnetic order, the pressure changes by +1.41 and −1.23 GPa, which is a bulk modulus of 66.1 GPa. Each 1% of volume changes a by 0.32%, b by 0.31% and c by 0.43%, and the angles too.", "The r²SCAN gap changes by +5 meV when squeezed and by −6 meV when stretched, so dE/d ln V is −0.28 eV and dE/dP is 4.2 meV per GPa.", "The least direct gap changes by −50 meV when squeezed and by +48 meV when stretched, so its dE/d ln V is 2.45 eV and its dE/dP is −37.0 meV per GPa.", "The integral of the spin density's size, which is 0.09 μB per atom, changes by −0.18% when squeezed and by +0.17% when stretched, so d ln m/d ln V is 0.09. The net moment doesn't change.", "A slope of under 1 eV in the volume is within the method's error, so even its sign is unsure.", "The remaining notes are on the crystal's structure and ground state.", "The magnetic order is undecided, since the lowest states are too close to rank with confidence.", "The gap depends on the order: in r²SCAN and on the same k-points, another state, with opposed spins and no net moment, has a gap that is 0.09 eV wider.", "Without a U, the gap in r²SCAN of a compound with moments on an open d shell can be several times too narrow."]}, "run_times": {"this_property": ["r²SCAN relaxation in a fixed cell, 11 runs (12 atoms, 240 k-points, spin-polarised): from 19 s (2 steps) to 35 s (4 steps) on 16 vCPUs (AMD EPYC), summing to 5.0 min.", "r²SCAN single point with band energies, 3 runs (12 atoms, 240 k-points, bands at 110 k-points, spin-polarised): 20 to 21 s each on 16 vCPUs (AMD EPYC), summing to 61 s.", "Together these used 97 vCPU-minutes."]}}